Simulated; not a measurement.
{"formula": "InCr(BF4)F2", "space_group": "P1", "property": "band gap and magnetic moments under pressure", "method": {"name": "r²SCAN+U (U = 1 eV on Cr), from cells of slightly less and more volume with the shape and atoms relaxed, at 0 K", "program": "dft", "known_error": "In our tests of r²SCAN on nine mostly stiff crystals without moments, the gap's dE/d ln V was on average 1.0 eV from the measured one and its dE/dP 7 meV per GPa, though a soft crystal's error per GPa can be many times that, and those tests say nothing of a magnet's slopes."}, "notes": ["The remaining notes are on the crystal's structure and ground state.", "In our tests on five chlorides and bromides, the gap in r²SCAN with a U was up to 1.5 eV too narrow. We have tested no fluoride, whose gap may be several eV too narrow.", "r²SCAN+U can choose the wrong magnetic order, or give one to a crystal that really has none."], "caution": "The crystal's structure or ground state is in some doubt; see the notes after the results.", "structure": {"cell": {"a": 4.822, "b": 5.489, "c": 5.922, "alpha": 96.1, "beta": 100.01, "gamma": 104.5}, "sites": [["In", "1a", 0, 0, 0], ["Cr", "1a", 0.2692, 0.7944, 0.6004], ["B", "1a", 0.6797, 0.3293, 0.461], ["F", "1a", 0.0164, 0.8353, 0.3279], ["F", "1a", 0.459, 0.4487, 0.4368], ["F", "1a", 0.5255, 0.7656, 0.8785], ["F", "1a", 0.5902, 0.1038, 0.5623], ["F", "1a", 0.7515, 0.2659, 0.2523], ["F", "1a", 0.9331, 0.4835, 0.6244]], "relaxed_in": "r²SCAN+U (U = 1 eV on Cr)", "starting_structure": "a calculated one from the Alexandria database"}, "values": {"gap_slope_with_pressure_meV_per_GPa": -151, "gap_slope_with_log_volume_eV": 2.0, "least_direct_gap_slope_with_log_volume_eV": 2.48, "log_moment_slope_with_log_volume": 0.01, "hydrostatic_bulk_modulus_GPa": 13.3}, "ground_state": {"method": "r²SCAN+U", "program": "dft", "energy_above_hull_meV_per_atom": 92, "band_gap_eV": 2.23, "magnetic_order": "ferromagnetic", "kind_of_order_is_decided_in_this_method": false}, "notes_on_the_results": {"notes": ["With 2% less and more volume (steps of 0.02 in ln V), and the shape and atoms relaxed, in the same magnetic order, the pressure changes by +0.29 and −0.24 GPa, which is a bulk modulus of 13.3 GPa. Each 1% of volume changes a by 0.14%, b by 0.30% and c by 0.64%, and the angles too.", "The r²SCAN+U gap changes by −41 meV when squeezed and by +39 meV when stretched, so dE/d ln V is 2.00 eV and dE/dP is −150.9 meV per GPa.", "The least direct gap changes by −49 meV when squeezed and by +50 meV when stretched, so its dE/d ln V is 2.48 eV and its dE/dP is −186.8 meV per GPa.", "The integral of the spin density's size, which is 0.46 μB per atom, changes by −0.03% when squeezed and by +0.02% when stretched, so d ln m/d ln V is 0.01. The net moment doesn't change.", "The remaining notes are on the crystal's structure and ground state.", "The lowest calculated mixture of competing phases rests on the fitted energy of Cr, with which that metal's compounds are usually off by 0.1 eV for each of its atoms, and seldom by over 0.3. Alloys and other metal-rich compounds of Cr are left out in r²SCAN+U, and one of them might lower the mixture.", "The magnetic order is undecided, since the lowest states are too close to rank with confidence.", "The gap depends on the order: in r²SCAN+U and on the same k-points, another state, with opposed spins and no net moment, has a gap that is 0.15 eV wider."]}, "run_times": {"this_property": ["r²SCAN+U relaxation in a fixed cell, 11 runs (9 atoms, 280 k-points, spin-polarised): from 34 s (2 steps) to 83 s (6 steps) on 16 vCPUs (AMD EPYC), summing to 11 min.", "r²SCAN+U single point with band energies, 3 runs (9 atoms, 280 k-points, spin-polarised): from 23 s (bands at 110 k-points) to 28 s (bands at 122 k-points) on 16 vCPUs (AMD EPYC), summing to 77 s.", "Together these used 3.3 vCPU-hours."]}}